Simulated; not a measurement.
{"formula": "K2Rh2NpSe6", "space_group": "C2/m", "property": "electric field gradients and quadrupole couplings", "method": {"name": "r²SCAN+rVV10", "program": "dft", "known_error": "In our tests on 74 crystals, none a known magnet or with a U, 83 quadrupole couplings lay typically 10% from the measured ones, but small ones can be far off, and in four salts with nearly degenerate d orbitals Fe's Mössbauer splittings were mostly 1.6 to 3 times too large."}, "notes": ["The gradients are for atoms at rest. Vzz is the tensor's principal value of largest size. A coupling is the size of eQVzz/h, for the isotope's tabulated quadrupole moment Q (Stone, IAEA, INDC(NDS)-0833, 2021). A site's number counts its element's sites in the structure's order.", "Spin–orbit coupling is left out, which can move the gradients at and beside Np. In our tests it moved some heavy elements' by next to nothing, and Bi's in Bi₂Se₃ by over half.", "The gradients are those of the magnetic state, whose order, uneven filling of the orbitals or slight distortion can give a site a gradient or an asymmetry that the structure's symmetry forbids. Where it makes a site's atoms differ, the largest is given. An NQR line leaves out the hyperfine field of that order, which would split it.", "The remaining notes are on the crystal's structure and ground state.", "A partly filled 5f shell has several states in r²SCAN, and a calculation can end in one that is up to 0.1 eV per atom above the lowest, with another gap and another ranking of the magnetic orders.", "The ground state's moments on neptunium are the spins alone, without the orbital moments that spin–orbit coupling brings. The real moments on neptunium, and their order, may be quite different, or they may vanish.", "r²SCAN puts the filled 5f levels of neptunium too high and the empty ones too low, so the real gap may be much wider than r²SCAN's.", "With spin–orbit coupling a gap in r²SCAN+rVV10 is usually too narrow, so it needn't be nearer the real one than the gap without.", "r²SCAN+rVV10 can choose the wrong magnetic order, or give one to a crystal that really has none."], "caution": "The crystal's structure or ground state is in some doubt; see the notes after the results.", "values": {"sites": {"K": {"Vzz_1e21_V_per_m2": -2.87, "asymmetry": 0.29, "Vzz_axis": "at 37° to its shortest bond (to Se)", "isotope": "39K", "quadrupole_coupling_size_MHz": 4.19, "highest_NQR_line_MHz": 2.12}, "Rh": {"Vzz_1e21_V_per_m2": -0.34, "asymmetry": 0.38}, "Np": {"Vzz_1e21_V_per_m2": null}, "Se1": {"Vzz_1e21_V_per_m2": -21.8, "asymmetry": 0.3}, "Se2": {"Vzz_1e21_V_per_m2": -23.4, "asymmetry": 0.29}}}, "structure": {"cell": {"a": 6.364, "b": 11.247, "c": 8.1, "beta": 103.65}, "sites": [["K", "4g", 0, 0.1554, 0], ["Rh", "4h", 0, 0.3338, 0.5], ["Np", "2c", 0, 0, 0.5], ["Se", "4i", 0.3152, 0, 0.3079], ["Se", "8j", 0.2395, 0.1841, 0.6888]], "relaxed_in": "r²SCAN+rVV10", "starting_structure": "a calculated one from the Alexandria database"}, "ground_state": {"method": "r²SCAN+rVV10", "program": "dft", "energy_above_hull_meV_per_atom": 31, "magnetic_order": "antiferromagnetic"}, "notes_on_the_results": {"notes": ["In 10²¹ V/m², Vzz comes out as −6.18 (asymmetry 0.68) at Np. That isn't given as a value, since the f shell may be partly filled, and this calculation can't be relied on for which of its orbitals are filled.", "The remaining notes are on the crystal's structure and ground state.", "The ground state's band edges weren't searched for again with spin–orbit coupling, so its gap with that may be too wide."]}, "run_times": {"this_property": ["r²SCAN+rVV10 single point with electric field gradients (22 atoms, 72 k-points, spin-polarised): 2.4 min on 16 vCPUs (Intel Xeon)."]}}